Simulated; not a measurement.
{"material": "amorphous Ti₈₈Mg₁₂ oxide", "nominal_atomic_percent": {"Mg": 4.17, "O": 65.28, "Ti": 30.56}, "how_its_cells_were_made": "The learned potential PET-MAD-S 1.6 cooled 6 melts of about 99 atoms (starting temperature 2900 to 3300 K) at 64 to 72 K/ps, with its pressure corrected to DFT's, to 45% of their starting temperature, and then to 300 K in a few ps. VASP, in r²SCAN+rVV10 without spin, then relaxed each glass's atoms and volume at 0 K. Springs kept the hot anions from pairing. So fast a quench leaves more disorder than a real glass has, and the composition may really crystallise or unmix.", "cell": "Number 4 of 6. One cell's values scatter about the glass's.", "atoms_in_the_cell": {"Mg": 4, "O": 64, "Ti": 30}, "structure": {"method": "A learned potential's quench, last relaxed in r²SCAN+rVV10 by our DFT code.", "cubic_cell_side_angstrom": 10.381, "positions_angstrom": {"Mg": [[7.64, 2.03, 8.61], [4.58, 1.46, 8.69], [7.33, 4.57, 3.92], [4.54, 7.9, 2.69]], "O": [[1.25, 5.48, 3.37], [9.19, 4.63, 4.89], [2.78, 3.31, 2.18], [5.53, 9.47, 9.2], [3.64, 9.31, 3.87], [8.81, 2.03, 6.96], [9.12, 7.45, 5.48], [7.0, 7.59, 7.64], [0.93, 3.21, 7.94], [0.39, 9.58, 3.27], [9.71, 0.93, 2.01], [6.97, 4.99, 0.21], [9.9, 7.19, 1.64], [6.87, 6.0, 5.39], [4.0, 6.95, 6.36], [6.06, 1.66, 7.11], [5.03, 1.85, 2.03], [5.0, 7.27, 0.84], [5.86, 8.24, 4.24], [7.27, 9.91, 5.96], [5.37, 9.62, 1.81], [4.47, 4.19, 0.58], [7.59, 6.43, 2.92], [4.32, 1.2, 4.94], [3.47, 2.4, 7.19], [6.47, 0.52, 3.94], [4.02, 3.54, 4.22], [9.07, 5.88, 9.67], [3.1, 0.04, 8.81], [10.3, 9.33, 0.18], [7.53, 7.53, 0.11], [3.1, 7.57, 9.21], [0.19, 2.96, 3.03], [2.07, 1.04, 3.51], [0.19, 0.1, 5.76], [5.91, 4.38, 2.59], [2.0, 4.84, 5.8], [0.8, 4.9, 0.24], [2.43, 0.01, 1.13], [7.66, 10.01, 0.98], [4.87, 9.44, 6.74], [7.48, 5.07, 7.62], [8.31, 8.95, 3.24], [1.97, 8.9, 6.99], [4.7, 4.46, 6.62], [0.92, 2.36, 0.45], [8.0, 10.34, 8.6], [10.1, 5.42, 7.42], [8.85, 1.53, 4.38], [7.59, 2.29, 1.64], [2.21, 7.85, 2.09], [1.47, 7.59, 4.97], [9.0, 4.47, 1.85], [9.95, 8.38, 7.72], [0.82, 2.49, 5.36], [3.93, 6.23, 3.61], [0.47, 0.67, 8.56], [9.04, 3.09, 9.76], [5.34, 6.04, 8.73], [2.89, 4.78, 8.98], [6.07, 2.28, 9.75], [3.15, 2.23, 9.9], [2.86, 5.64, 1.15], [6.64, 3.0, 5.05]], "Ti": [[1.2, 6.37, 1.79], [9.35, 9.5, 1.79], [7.62, 7.69, 4.26], [0.38, 8.65, 6.06], [6.52, 0.73, 2.16], [7.25, 6.13, 9.13], [8.43, 6.1, 1.3], [3.42, 8.88, 7.95], [4.16, 4.69, 2.57], [0.18, 1.72, 6.94], [2.16, 9.58, 2.73], [9.68, 9.65, 8.92], [2.77, 6.39, 5.07], [7.53, 1.41, 5.5], [6.14, 3.42, 0.77], [3.98, 6.25, 10.01], [3.65, 2.0, 3.29], [5.59, 6.0, 6.78], [1.89, 0.91, 10.05], [5.12, 9.81, 4.92], [6.16, 8.78, 0.38], [0.19, 1.12, 3.85], [4.99, 2.7, 5.92], [10.14, 4.49, 9.14], [2.42, 3.73, 0.38], [2.6, 3.95, 7.4], [8.76, 5.78, 6.34], [0.5, 4.11, 4.41], [9.48, 2.75, 1.3], [6.68, 9.35, 7.61]]}}, "density": {"method": "The volume that VASP's r²SCAN+rVV10 gave after the learned potential's quench.", "known_error": "It was 4% from the measured density (root mean square) in 45 oxide glasses and dense films.", "g_per_cm3": 3.8}, "thermal_conductivity": {"method": "Calculated by the harmonic theory of Allen and Feldman, in r²SCAN+rVV10 without spin, by our plane-wave PAW DFT code. That relaxed the cell's atoms again at its volume, to 0.003 eV/Å, and found its force constants by perturbation theory, at 500 eV and Γ. They were interpolated to 4×4×4 wavevectors, with the long-ranged forces of the Born charges. A mode's diffusivity sums its couplings to the others by the heat flux, and we gave that sum's delta function a Gaussian's standard deviation of 1.2 meV, which is four spacings of the lower half of the modes. The modes have Bose–Einstein statistics, and the structure is frozen at every temperature. Anharmonicity, the long free paths of sound waves, any electrons' heat and a film's interfaces are left out.", "known_error": "It usually reads low, and it failed its check on films. For about 55 bulk oxide glasses at room temperature, it gave a median 0.8 of the measured value, and 0.65 to 1.1 for eight in ten. About a quarter of those were measured as diffusivities, which we multiplied by our own heat capacities. For 19 oxide and nitride films the median was 0.8 too, but that range was 0.5 to 1.6, and it predicted the changes between one laboratory's films no better than assuming none. In–Zn and In–Ga–Zn oxides read 0.45 to 0.75, and no oxide of Hf or Zr could be checked. Other temperatures are nearly unchecked, and the cold values can be much lower still, as Si₃N₄'s was at 100 K.", "at_300_k_w_per_m_k": 1.23, "along_x_y_and_z_at_300_k_w_per_m_k": [1.23, 1.21, 1.26], "by_temperature_w_per_m_k": {"100 K": 0.555, "150 K": 0.817, "200 K": 1.0, "250 K": 1.14, "300 K": 1.23, "400 K": 1.35, "500 K": 1.42, "600 K": 1.46}}, "dielectric_response": {"method": "Perturbation theory in r²SCAN+rVV10 by our DFT code, on a shifted 2×2×2 mesh, with the ions' part from the harmonic modes at Γ. One soft mode can dominate that part in a cell.", "known_error": "These weren't themselves checked against measurements. In 356 oxide cells both constants were a median 2% above those of a method in VASP, whose static constant erred by about 25% against measured oxides. That one was 1.6 to 1.8 times too high for five of nine films with much La or Zr, and only 0.4 to 0.6 of the four highest measured constants, those of Nb₂O₅, SrTa₂O₆, LaLuO₃ and a bismuth borate.", "electronic_dielectric_constant": 5.29, "static_dielectric_constant": 26.8, "mean_born_charges_e": {"Mg": 2.39, "O": -2.61, "Ti": 5.25}}, "run_times": ["r²SCAN+rVV10 relaxation, perturbation theory with a field and Allen–Feldman sums in our DFT code (98 atoms): 447 s on 16 vCPUs (AMD EPYC)."]}